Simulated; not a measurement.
{"formula": "MoIrPt2", "space_group": "Pmm2", "property": "optical response and colour of a metal", "method": {"name": "r²SCAN", "program": "dft", "known_error": "In our tests on 21 metals, its reflectance near 633 nm missed the measured one by 4 percentage points in the median, but by 19 to 28 in copper, TiN and AuAl₂, and in an earlier test by 38 in VN."}, "notes": ["The spectrum is that of independent particles, without local fields or spin–orbit coupling. The free electrons' damping isn't calculated, but taken as 0.1 eV. The transitions between bands are smeared by 0.1 eV, and their lifetimes, which would smooth peaks and dips, are left out.", "A reflectance is a flat surface's at normal incidence, and the colour is that of its mirror reflection in daylight. They and ε are means over polarisations. The film is free-standing and has that mean ε, and the sunlight is AM1.5G. The sphere is far smaller than the wavelength, and a value for a range is a mean over photon energy. The dip is the lowest clear local minimum from 390 to 750 nm, and its place is only rough.", "The lowest plasmon is taken as the first energy at which ε₁ rises through zero with an ε₂ under 2, or under 5 if that zero is sharp."], "structure": {"cell": {"a": 2.748, "b": 3.917, "c": 5.558}, "sites": [["Mo", "1a", 0, 0, 0], ["Ir", "1d", 0.5, 0.5, 0.2293], ["Pt", "1a", 0, 0, 0.4872], ["Pt", "1d", 0.5, 0.5, 0.7437]], "relaxed_in": "r²SCAN", "starting_structure": "a calculated one from the Alexandria database"}, "values": {"unscreened_plasma_energy_of_free_electrons_eV": 6.47, "least_unscreened_plasma_energy_over_polarisations_eV": 4.87, "polarisation_of_plasmon_and_onset": "along a", "lowest_plasmon_eV": null, "interband_onset_eV": null, "reflectance_percent": {"450 nm": 70, "550 nm": 68, "633 nm": 67, "650 nm": 67}, "permittivity_at_633_nm": {"ε1": -3.1, "ε2": 47}, "dip_in_reflectance": {"wavelength_nm": 720, "reflectance_percent": 66}, "interband_ε2": {"0.5 eV": 68, "0.75 eV": 69, "1 eV": 58, "1.25 eV": 44, "1.5 eV": 46, "2 eV": 46, "3 eV": 25, "5 eV": 7.8}, "plasmonic_quality_−ε1/ε2_at_633_nm": 0.07, "colour_CIELAB": {"L*": 86, "a*": 0, "b*": -1, "C*": 2}, "sunlight_absorbed_by_an_opaque_piece_percent": 30, "daylight_through_a_10_nm_film_percent": 8, "width_of_hyperbolic_range_eV": 0.0, "absorption_of_a_small_sphere_in_water_um2_per_um3": {"400 to 700 nm": 6.8, "700 to 1350 nm": 2.7}, "mean_interband_ε2_from_800_to_2500_nm": 56}, "ground_state": {"method": "r²SCAN", "program": "dft", "energy_above_hull_meV_per_atom": 84, "magnetic_order": "none"}, "notes_on_the_results": {"notes": ["The free electrons' plasma energy is 6.47 eV (8.2 along a, 4.9 along b and 5.9 along c). The plasmon is given for light polarised along a, where the crystal conducts best. That polarisation's ε₁ first rises through zero at 12.76 eV, but with an ε₂ of 2.1 that is too damped to count as a plasmon. With such a loss a zero counts only if its width is under a fifth of its energy, and this one's width is 4.98 eV. That polarisation has no plasmon up to 24 eV.", "For light polarised along a, the ε₂ of the transitions between bands is already over 1 at 0.3 eV, the lowest energy that is looked at, so no onset is given.", "At 633 nm, by axis, ε is −3.8 + 39i along a, 1.6 + 56i along b and −7.1 + 47i along c. Depending on the polarisation, it reflects 65% along a, 68% along b and 69% along c, a contrast of 3 points by the unrounded values.", "The absorption of a small sphere of it in water has no strong, clear peak between 0.5 and 5 eV, but rises to 57 μm² per μm³ by 5 eV. The sphere's plasmon needs ε₁ near −3.5 and a small ε₂.", "From 0.69 eV to 2.00 eV, ε₁ is negative for one polarisation and positive for another. But to count as hyperbolic it has to be larger in size than ε₂ in both, and no such range is 0.05 eV wide. Within that stretch it comes nearest at 1.36 eV, where ε is −19 + 37i along a, 13 + 54i along b and 9.0 + 46i along c."]}, "run_times": {"this_property": ["r²SCAN single point with independent-particle optics (4 atoms, 1,008 k-points, 504-point k-mesh for the optics, 75 bands, k·p interpolation between the k-points): 57 s on 4 vCPUs (AMD EPYC)."]}}